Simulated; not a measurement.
{"formula": "Ag2CuF6", "space_group": "P2_1/c", "property": "lattice thermal conductivity", "of": {"temperature_K": 300}, "method": {"name": "the phonons' Boltzmann equation with three-phonon, four-phonon and isotope scattering but none by electrons or spins, and wave-like tunnelling between branches, on forces from r²SCAN", "program": "The DFT code, phono3py 4.13 and FourPhonon 1.3, with our own scripts for the force constants", "known_error": "In our test of r²SCAN near 300 K on 7 crystals with such strongly damped phonons, it was typically a factor of 1.4 from the measured value, and mostly too low. None of those was a metal or a magnet, or held hydrogen."}, "notes": ["Ag and Cu are ordered here on sites with like surroundings, over which a real sample may mix them at random. The conductivity is the ordered model's. Scattering by disorder is left out, so the disordered alloy's may be several times lower, above all where it mixes unlike masses.", "The conductivity is a mean over directions, for the perfect lattice as it is at 0 K, whether or not that survives to this temperature.", "The force constants were fitted to the forces in 40 randomly displaced supercells, without the long-range forces of Born charges, which need a gap.", "The forces are those of the antiferromagnetic state that was calculated, at 0 K. Heat that the spins carry is left out, and so is their scattering of phonons. That scattering would lower the lattice's part, above all where the spins are disordered.", "In r²SCAN the crystal has no gap, or one of under 0.1 eV. Heat that electrons carry, which is most of a good metal's, is left out, and so is their scattering of phonons. In our test, InAs, InSb and black phosphorus, whose calculated gaps are under 0.1 eV, came within 13% of their measured conductivities. Cu, TiC and θ-TaN came within 15% of the lattice's part in published calculations that have that scattering, but W was 4 times as high. Al was about 2 to 3.5 times as high as published even without it. TiN, HfN, TaC and NbC, which were checked for their high values, were 4 to 9 times as high as published lattice parts.", "The strongest bonds set the cubic forces' share, which says little of a loosely held atom.", "The carriers' medians are weighted by the heat that each mode carries, and that of the free path needn't be the product of the other two. These medians follow whichever modes still carry the heat, so more scattering can raise them.", "The carriers' speed along a direction is only its part that way, and the figures that name no direction are of the mean.", "Branches are counted from the lowest at each wavevector.", "The phonons' mesh has 405 wavevectors, and a listed mode's share of the heat is that of all its equivalent wavevectors together. The modes nearest Γ also stand for the longer waves that the mesh misses, so their shares, and those of the lowest frequencies, depend on the mesh. The four-phonon rates are sampled at random, so the lifetime and share of a mode that is scattered mostly that way can be far off.", "Tunnelling between branches is in the conductivity, and is left out of the shares of the heat and of the medians.", "An element's sites are numbered in the order in which the structure lists them.", "The heat capacity and the diffusivity too are the vibrations' alone.", "The supercells' electrons are smeared by 0.2 eV, which weakens any anomaly that comes from the Fermi surface.", "Wavevectors q are in the reciprocal axes of the conventional cell.", "The remaining notes are on the crystal's structure and ground state.", "r²SCAN can choose the wrong magnetic order, or give one to a crystal that really has none."], "caution": "Some of these results are doubtful; see the notes after them.", "structure": {"cell": {"a": 4.849, "b": 4.848, "c": 11.042, "beta": 109.87}, "sites": [["Ag", "4e", 0.3325, 0.0141, 0.3348], ["Cu", "2a", 0, 0, 0], ["F", "4e", 0.0706, 0.6859, 0.3617], ["F", "4e", 0.2589, 0.2167, 0.4921], ["F", "4e", 0.3548, 0.6761, 0.6616]], "relaxed_in": "r²SCAN", "starting_structure": "a calculated one from the Open Quantum Materials Database"}, "values": {"conductivity_W_per_m_K": 1.6, "conductivity_by_axis_W_per_m_K": {"a": 1.8, "b": 1.7, "c": 1.7}, "principal_conductivities_W_per_m_K": [0.97, 1.7, 2.1], "isotopically_pure_conductivity_W_per_m_K": 1.6, "conductivity_in_100_nm_grains_W_per_m_K": 1.5, "conductivity_by_axis_within_one_100_nm_grain_W_per_m_K": {"a": 1.7, "b": 1.6, "c": 1.6}, "frequency_below_which_heat_is_carried_in_100_nm_grains_cm-1": {"50%": 54, "90%": 212}, "percent_of_heat_by_the_lowest_three_branches_in_100_nm_grains": 54, "lattice_thermal_diffusivity_mm2_per_s": 0.59, "isochoric_heat_capacity_MJ_per_m3_K": 2.71, "heat_carriers": {"median_free_path_nm": 4.9, "median_speed_km_per_s": 1.7, "median_lifetime_ps": 2.7, "percent_of_heat_capacity_that_carries_half_the_heat": 2.3}, "heat_carriers_along_the_best_direction": {"median_speed_km_per_s": 1.5, "median_lifetime_ps": 2.9, "percent_of_heat_capacity_that_carries_half_the_heat": 1.2}, "heat_carriers_along_the_worst_direction": {"median_speed_km_per_s": 0.93, "median_lifetime_ps": 2.3, "percent_of_heat_capacity_that_carries_half_the_heat": 1.6}, "frequency_below_which_heat_is_carried_cm-1": {"50%": 50, "90%": 187}, "percent_of_heat_by_frequency_cm-1": {"0 to 50": 50, "50 to 100": 29, "100 to 150": 8, "150 to 200": 3, "200 to 250": 2, "250 to 300": 3, "over 300": 4}, "percent_of_heat_by_branch": {"1": 21, "2": 23, "3": 14, "4": 6, "5": 3, "6": 3, "7 to 54": 30}, "modes_that_carry_the_most_heat": [{"branch": 2, "at": "q = (0, 0, 1/5)", "equivalent_wavevectors": 2, "frequency_cm-1": 13, "speed_km_per_s": 2.2, "lifetime_ps": 44, "percent_of_heat": 2.5}, {"branch": 3, "at": "q = (0, 1/9, 0)", "equivalent_wavevectors": 2, "frequency_cm-1": 29, "speed_km_per_s": 3.7, "lifetime_ps": 8.2, "percent_of_heat": 1.7}, {"branch": 1, "at": "q = (1/9, 0, −1/5)", "equivalent_wavevectors": 2, "frequency_cm-1": 14, "speed_km_per_s": 1.7, "lifetime_ps": 38, "percent_of_heat": 1.6}, {"branch": 2, "at": "q = (1/9, 0, −1/5)", "equivalent_wavevectors": 2, "frequency_cm-1": 28, "speed_km_per_s": 3.2, "lifetime_ps": 9.8, "percent_of_heat": 1.4}, {"branch": 2, "at": "q = (0, 1/9, 1/5)", "equivalent_wavevectors": 4, "frequency_cm-1": 25, "speed_km_per_s": 3.0, "lifetime_ps": 6.1, "percent_of_heat": 1.4}, {"branch": 2, "at": "q = (1/9, 1/9, −1/5)", "equivalent_wavevectors": 4, "frequency_cm-1": 21, "speed_km_per_s": 2.1, "lifetime_ps": 12, "percent_of_heat": 1.3}, {"branch": 2, "at": "q = (0, 1/9, 0)", "equivalent_wavevectors": 2, "frequency_cm-1": 25, "speed_km_per_s": 3.1, "lifetime_ps": 8.4, "percent_of_heat": 1.3}, {"branch": 1, "at": "q = (1/9, 1/9, −1/5)", "equivalent_wavevectors": 4, "frequency_cm-1": 15, "speed_km_per_s": 1.6, "lifetime_ps": 21, "percent_of_heat": 1.2}], "heat_capacity_weighted_anharmonic_linewidth_percent_of_frequency": 6.2, "cubic_forces_at_classical_thermal_displacements_percent_of_harmonic": 25, "four_phonon_percent_of_heat_carrying_phonons_scattering": 15, "tunnelling_percent_of_conductivity": 31}, "ground_state": {"method": "r²SCAN", "program": "dft", "energy_above_hull_meV_per_atom": 19, "magnetic_order": "antiferromagnetic"}, "notes_on_the_results": {"notes": ["The direction of the lowest principal value lies 31° from the normal to a and b.", "The conductivity would be 13% higher without four-phonon scattering, and 1% lower in the relaxation-time approximation.", "Our own correction for the longest sound waves, which phono3py's mesh samples poorly, gives 7% of the conductivity.", "The grains' walls are taken to scatter every phonon. The conductivity in grains includes 0.50 W/(m K) of tunnelling, which was calculated again with the walls' scattering added to the modes' widths. The values by axis within one grain include tunnelling.", "Tunnelling isn't calculated again for the mean values without four-phonon scattering and with one isotope of each element, but is held at 0.50 W/(m K).", "By the fitted force constants, the lowest optical mode at Γ is 45 cm⁻¹, with 99% of its kinetic energy on F (42% on F2 and 34% on F1); and the lowest mode of the waves that double the cell, at q = (0, 0, 1/2), is 26 cm⁻¹, moving the atoms mostly along a, with 56% of its kinetic energy on Ag, 30% on F (11% on F1) and 14% on Cu. Under 40 cm⁻¹ the fit can be off by tens of cm⁻¹, and can hide a weak instability. A mode can be low because its atoms are heavy, so these shares needn't show which atom is held most loosely.", "At 300 K its phonons are strongly damped. Heat then also shifts their frequencies, which is left out, and can change the value by a third or more.", "A separate calculation of its harmonic spectrum, by frozen waves, found no imaginary mode at its own wavevectors.", "The remaining notes are on the crystal's structure and ground state.", "The crystal's relaxation began in space group P4_2/mnm with 18 atoms in the primitive cell, and didn't keep that symmetry.", "Against the structure on which the magnetic orders were first compared, the lowest one's relaxation strains the crystal by up to 6.4% and shifts atoms by up to 0.21 Å.", "Without a U, the gap in r²SCAN of a compound with moments on an open d shell can be several times too narrow."]}, "run_times": {"this_property": ["Drawing of randomly displaced supercells: 3 s on 4 vCPUs (Intel Xeon).", "r²SCAN single point, 44 runs (spin-polarised): from 77 s (108 atoms, 10 k-points) to 6.8 min (180 atoms, 18 k-points) on 16 vCPUs (AMD EPYC), summing to 3.0 h.", "phono3py and FourPhonon, phonon Boltzmann transport with three-phonon scattering and randomly sampled four-phonon processes, after a fit of force constants to given forces (18 atoms, 405 three-phonon q-points): 4.9 min on 16 vCPUs (Intel Xeon).", "Together these used 49 vCPU-hours."]}}